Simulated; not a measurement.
{"formula": "C18H26K2N2O4S4", "space_group": "P-1", "property": "band gap", "method": {"name": "HSE06, without phonons or spin–orbit coupling, but for the values that name the coupling", "program": "dft", "known_error": "In our tests on 150 semiconductors to which it gave 1 to 4 eV, HSE06 missed the measured gap by 0.3 eV on average, and was up to about 1 eV too narrow in ionic ones."}, "notes": ["Coordinates of k are in the reciprocal axes of the conventional cell."], "values": {"band_gap_eV": 3.85, "gap_type": "direct", "valence_top_at": "zone-boundary point k = (0.5, 0, −0.5)", "conduction_bottom_at": "zone-boundary point k = (0.5, 0, −0.5)", "least_direct_gap_eV": 3.85, "band_gap_with_spin_orbit_eV": 3.85}, "structure": {"cell": {"a": 6.333, "b": 7.98, "c": 12.025, "alpha": 102.23, "beta": 102.98, "gamma": 92.35}, "sites": [["K", "2i", 0.0852, 0.1778, 0.4068], ["C", "2i", 0.0129, 0.1233, 0.8259], ["C", "2i", 0.0903, 0.7952, 0.8654], ["C", "2i", 0.1142, 0.1442, 0.1378], ["C", "2i", 0.124, 0.6182, 0.888], ["C", "2i", 0.1526, 0.9812, 0.1567], ["C", "2i", 0.2163, 0.063, 0.828], ["C", "2i", 0.2553, 0.9005, 0.8483], ["C", "2i", 0.3383, 0.4711, 0.7554], ["C", "2i", 0.4951, 0.4282, 0.0326], ["O", "2i", 0.2807, 0.0052, 0.5639], ["O", "2i", 0.4746, 0.7033, 0.5418], ["N", "2i", 0.3237, 0.5493, 0.8649], ["H", "2i", 0.0164, 0.4699, 0.1646], ["H", "2i", 0.0187, 0.7516, 0.1923], ["H", "2i", 0.1306, 0.6232, 0.9806], ["H", "2i", 0.2442, 0.2269, 0.1266], ["H", "2i", 0.3119, 0.9348, 0.1595], ["H", "2i", 0.343, 0.1418, 0.8104], ["H", "2i", 0.3758, 0.1012, 0.6178], ["H", "2i", 0.3669, 0.9054, 0.5585], ["H", "2i", 0.343, 0.4258, 0.0604], ["H", "2i", 0.4131, 0.853, 0.8474], ["H", "2i", 0.3861, 0.621, 0.5658], ["H", "2i", 0.4519, 0.6622, 0.4564], ["H", "2i", 0.4968, 0.6952, 0.0256], ["S", "2i", 0.1248, 0.4709, 0.6393], ["S", "2i", 0.4293, 0.624, 0.2627]], "relaxed_in": "r²SCAN+rVV10", "starting_structure": "a measured one from the Crystallography Open Database"}, "ground_state": {"method": "r²SCAN+rVV10", "program": "dft", "energy_above_hull_meV_per_atom": 121, "band_gap_eV": 2.98, "magnetic_order": "none"}, "notes_on_the_results": {"notes": ["The valence bands are as high at the zone-boundary point k = (0.5, 0.5, −0.5), to within 0.01 eV.", "Spin–orbit coupling doesn't change the gap in r²SCAN on this structure, and so is taken not to change HSE06's."]}, "run_times": {"this_property": ["HSE06 single point with band energies (56 atoms, 20 k-points, bands at 10 k-points): 47 s on 32 vCPUs (AMD EPYC).", "r²SCAN single point, 2 runs (56 atoms): 9 s (20 k-points) and 18 s (72 k-points) on 16 vCPUs (AMD EPYC).", "r²SCAN single point with band energies, 3 runs (56 atoms, 20 k-points): from 18 s (bands at 64 k-points) to 25 s (bands at 105 k-points) on 16 vCPUs (AMD EPYC), summing to 64 s.", "r²SCAN+SOC single point with band energies (56 atoms, 20 k-points, with a search for the band edges over many further k-points): 30 s on 16 vCPUs (AMD EPYC).", "Together these used 57 vCPU-minutes.", "Of these, the runs added for a study of the band edges with spin–orbit coupling (methods run: r²SCAN, r²SCAN+SOC) used 32 vCPU-minutes.", "A calculation may also rest on runs that weren't added for it."]}}